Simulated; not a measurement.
{"formula": "DyPtF7", "space_group": "P2_1/c", "property": "band gap under pressure", "method": {"name": "r²SCAN, from cells of slightly less and more volume with the shape and atoms relaxed, at 0 K", "program": "our DFT code", "known_error": "In our tests of r²SCAN on nine mostly stiff crystals without moments, the gap's dE/d ln V was on average 1.0 eV from the measured one and its dE/dP 7 meV per GPa, though a soft crystal's error per GPa can be many times that; none of those tests used our PAW files with 4f in the core."}, "notes": ["With 4f held in the core, the band edges are those of the other electrons, and the real crystal may have a 4f level between them.", "The slopes leave out spin–orbit coupling, which can change them.", "The remaining notes are on the crystal's structure and ground state.", "Dy is calculated as trivalent, with its 4f electrons held in the core, so their moment and levels are left out. Its PAW file is pslibrary's, regenerated with an added f projector that was set by agreement with VASP.", "The gap in r²SCAN is usually too narrow, but the 4f levels that are left out, above all Pr's and Tb's, can really lie inside a wide gap, and make the real one narrower still.", "With spin–orbit coupling a gap in r²SCAN is usually too narrow, so it needn't be nearer the real one than the gap without.", "The ground state's values with spin–orbit coupling are our DFT code's without it, plus the changes that VASP finds in r²SCAN, since our DFT code can't add it with our PAW files that hold 4f electrons in the core."], "caution": "Some of these results are doubtful; see the notes after them.", "structure": {"cell": {"a": 8.777, "b": 5.438, "c": 11.846, "beta": 117.75}, "sites": [["Dy", "4e", 0.1865, 0.239, 0.2641], ["Pt", "4e", 0.2717, 0.7423, 0.0424], ["F", "4e", 0.0229, 0.7456, 0.9492], ["F", "4e", 0.0342, 0.5948, 0.7315], ["F", "4e", 0.2557, 0.5546, 0.1755], ["F", "4e", 0.2756, 0.0382, 0.1345], ["F", "4e", 0.2756, 0.0616, 0.4577], ["F", "4e", 0.2936, 0.564, 0.4133], ["F", "4e", 0.4795, 0.2269, 0.3604]], "relaxed_in": "r²SCAN", "starting_structure": "a calculated one from the Materials Project"}, "values": {"gap_slope_with_pressure_meV_per_GPa": null, "gap_slope_with_log_volume_eV": null, "least_direct_gap_slope_with_log_volume_eV": -2.04, "hydrostatic_bulk_modulus_GPa": 56.7}, "ground_state": {"method": "r²SCAN", "program": "our DFT code", "energy_above_hull_meV_per_atom": 0, "band_gap_eV": 2.95, "band_gap_with_spin_orbit_eV": 2.75, "magnetic_order_without_4f_moments": "none"}, "notes_on_the_results": {"notes": ["With 2% less and more volume (steps of 0.02 in ln V), and the shape and atoms relaxed, the pressure changes by +1.17 and −1.10 GPa, which is a bulk modulus of 56.7 GPa. Each 1% of volume changes a by 0.28%, b by 0.60% and c by 0.12%, and the angles too.", "The r²SCAN gap changes by +33 meV when squeezed and by −41 meV when stretched. Those make no single slope, as the bottom of the conduction bands moves to another k-point when stretched. The squeezed side alone gives a dE/d ln V of −1.65 eV and the stretched side −2.05, and neither counts as a result.", "The least direct gap changes by +42 meV when squeezed and by −39 meV when stretched, so its dE/d ln V is −2.04 eV and its dE/dP is 35.9 meV per GPa.", "The remaining notes are on the crystal's structure and ground state.", "The ground state's band edges weren't searched for again with spin–orbit coupling, so its gap with that may be too wide."]}, "run_times": {"this_property": ["Our DFT code, r²SCAN relaxation in a fixed cell, 7 runs (36 atoms, 80 k-points): from 47 s (3 steps) to 2.0 min (5 steps) on 16 vCPUs (Intel Xeon), summing to 9.4 min.", "Our DFT code, r²SCAN single point with band energies, 3 runs (36 atoms, 24 k-points): from 12 s to 15 s (both of those: bands at 36 k-points) on 16 vCPUs, summing to 40 s.", "Together these used 2.7 vCPU-hours."]}}